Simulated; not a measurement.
{"formula": "Pd2AuSn4", "space_group": "C2/m", "property": "Bader charges", "method": {"name": "r²SCAN, with Bader's analysis of the density", "program": "our DFT code", "known_error": "In our tests on over 100 crystals, our DFT code's and VASP's mean charges of an element differed by 0.01 e in the median, and by about 0.3 e at most, in perchlorates, where our DFT code's match a calculation with all the electrons."}, "notes": ["Sites are numbered by element in the order of the structure's list, and are given only where an element's atoms differ by 0.05 e or more.", "A Bader charge is not an oxidation state: in a salt it's usually smaller, and in an alloy it also counts how the atoms share the space.", "Our own script averages the atoms' charges, and gives any maximum of the density on a bond between two like atoms of a non-metal or metalloid to those atoms.", "Electrons between the atoms, as in an electride, count as an atom's unless the density has a maximum there.", "The values leave out spin–orbit coupling."], "structure": {"cell": {"a": 13.089, "b": 4.023, "c": 6.699, "beta": 118.55}, "sites": [["Pd", "4i", 0.2518, 0, 0.2919], ["Au", "2a", 0, 0, 0], ["Sn", "4i", 0.1043, 0, 0.4749], ["Sn", "4i", 0.3593, 0, 0.0339]], "relaxed_in": "r²SCAN", "starting_structure": "a calculated one from the Alexandria database"}, "values": {"mean_charges_e": {"Pd": -0.66, "Au": -0.8, "Sn": 0.53}, "charges_of_unlike_sites_e": {"Sn1": 0.45, "Sn2": 0.62}, "mean_basin_volumes_Å3": {"Pd": 20.6, "Au": 23.6, "Sn": 22.5}}, "ground_state": {"method": "r²SCAN", "program": "our DFT code", "energy_above_hull_meV_per_atom": 49, "magnetic_order": "none"}, "notes_on_the_results": {"notes": ["The remaining notes are on the crystal's structure and ground state.", "The crystal lies 49 meV per atom above another structure of this formula, one built by analogy with a form of Ni₂AuSn₄, in space group R-3m."]}, "run_times": {"this_property": ["Our DFT code, r²SCAN single point with Bader charges (7 atoms, 640 k-points): 17 s on 16 vCPUs (Intel Xeon)."]}}